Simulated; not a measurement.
{"formula": "Cu2Ge3O8", "space_group": "C2/m", "property": "magnetic ground state among collinear orders", "method": {"name": "r²SCAN+U (U = 3 eV on Cu)", "program": "dft", "known_error": "It can choose the wrong order, or give one to a crystal that really has none, and on three antiferromagnets of divalent Cu in our tests, r²SCAN with a U made the strongest coupling 1.3 to 1.9 times the measured one. Its competing phases and elements may have used one too. Put on one zero, their energies agreed within 0.13 meV per atom in nine of ten, but about one magnetic run in fifty ended in another state."}, "notes": ["The moments are spins alone, and a site's is that within a sphere whose radius is about 0.4 of its atom's shortest bond.", "A label such as O3 counts that element's sites, in the structure's order.", "In our tests on ten oxides and oxychlorides of divalent Cu, the gap in r²SCAN with a U missed measured ones by 0.4 eV on average, and was from 1.0 too narrow to 0.4 too wide."], "caution": "Some of these results are doubtful; see the notes after them.", "values": {"magnetic_order": "antiferromagnetic", "kind_of_order_is_decided_in_this_method": true, "net_moment_μB_per_formula_unit": 0.0, "site_moments_μB": {"Cu": [0.73, -0.73], "O3": [0.12, -0.12, 0.02, -0.02]}, "list_of_orders": [{"order": "the ground state's order (spins opposed in half of the Cu–Cu pairs at 2.99 Å, none at 4.21 Å and none at 4.95 Å)", "energy_meV_per_magnetic_atom": -2.6}, {"order": "spins opposed in half of the Cu–Cu pairs at 2.99 Å, none at 4.21 Å and all at 4.95 Å", "energy_meV_per_magnetic_atom": -2.5}, {"order": "spins opposed in all of the Cu–Cu pairs at 2.99 Å, all at 4.21 Å and all at 4.95 Å", "energy_meV_per_magnetic_atom": -1.6}, {"order": "spins opposed in all of the Cu–Cu pairs at 2.99 Å, all at 4.21 Å and none at 4.95 Å", "energy_meV_per_magnetic_atom": -1.6}, {"order": "parallel spins", "energy_meV_per_magnetic_atom": 0}]}, "structure": {"cell": {"a": 9.779, "b": 5.633, "c": 4.951, "beta": 101.01}, "sites": [["Cu", "4i", 0.281, 0, 0.9304], ["Ge", "2a", 0, 0, 0], ["Ge", "4h", 0, 0.2615, 0.5], ["O", "4i", 0.0964, 0, 0.3628], ["O", "4i", 0.3951, 0, 0.6077], ["O", "8j", 0.1164, 0.227, 0.8669]], "relaxed_in": "r²SCAN+U (U = 3 eV on Cu)", "starting_structure": "a calculated one from the Alexandria database"}, "ground_state": {"method": "r²SCAN+U", "program": "dft", "energy_above_hull_meV_per_atom": 61}, "notes_on_the_results": {"notes": ["By their coarse meshes of k-points, the list's energies can be several meV off.", "Spins are opposed in half of the Cu–Cu pairs at 2.99 Å and in none at 4.21 Å. The spins form alternating (1 1 −2) layers, 2.3 Å apart.", "This is the lowest state found from 13 collinear starts. The list's distances and energies, per Cu, are from rougher runs with fewer k-points, on the structure relaxed from parallel spins. With the full k-points, and relaxed only where that promised a gain, this state lies 2.6 meV per Cu below parallel spins. Relaxing this order promised next to no gain, so its structure is the one to which the parallel start relaxed. The list leaves out further states, from −1.3 up.", "The electrons with a U may settle in several states, and this is the lowest that a search found in this cell."]}}